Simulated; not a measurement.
{"formula": "SrMg14MnO16", "space_group": "Pmmm", "property": "band gap", "method": {"name": "HSE06, without phonons or spin–orbit coupling", "program": "dft", "known_error": "In our tests on eight chalcogenides of divalent manganese, HSE06 missed the measured gap by 0.3 eV on average, and was about 1 eV too narrow in the one oxide."}, "notes": ["Excitations within a partly filled d shell can absorb light far below this gap.", "The remaining notes are on the crystal's structure and ground state.", "r²SCAN+U can choose the wrong magnetic order, or give one to a crystal that really has none."], "values": {"band_gap_eV": 3.02, "gap_type": null, "least_direct_gap_eV": null, "sizes_of_the_largest_moments_within_atomic_spheres_μB": {"Mn": 4.03}}, "structure": {"cell": {"a": 4.357, "b": 8.599, "c": 8.591}, "sites": [["Sr", "1a", 0, 0, 0], ["Mg", "1c", 0, 0, 0.5], ["Mg", "1g", 0, 0.5, 0.5], ["Mg", "2o", 0.5, 0.2583, 0], ["Mg", "2p", 0.5, 0.2513, 0.5], ["Mg", "2s", 0.5, 0, 0.2598], ["Mg", "2t", 0.5, 0.5, 0.2534], ["Mg", "4u", 0, 0.255, 0.2573], ["Mn", "1e", 0, 0.5, 0], ["O", "1b", 0.5, 0, 0], ["O", "1d", 0.5, 0, 0.5], ["O", "1f", 0.5, 0.5, 0], ["O", "1h", 0.5, 0.5, 0.5], ["O", "2m", 0, 0.2662, 0], ["O", "2n", 0, 0.2531, 0.5], ["O", "2q", 0, 0, 0.2722], ["O", "2r", 0, 0.5, 0.2625], ["O", "4v", 0.5, 0.2505, 0.2501]], "relaxed_in": "r²SCAN+U (U = 1.7 eV on Mn)", "starting_structure": "a calculated one from the Materials Project"}, "ground_state": {"method": "r²SCAN+U", "program": "dft", "energy_above_hull_meV_per_atom": 111, "band_gap_eV": 2.24, "magnetic_order": "antiferromagnetic"}, "notes_on_the_results": {"notes": ["Whether the gap is direct is left open, since the calculated cell, of 64 atoms, is nearly 32 copies of a smaller one, whose bands it folds together."]}, "run_times": {"this_property": ["HSE06 single point (64 atoms, 2×2×2 k-mesh, spin-polarised): 56 s on 16 vCPUs (AMD EPYC)."]}}